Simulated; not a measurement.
{"material": "amorphous SiO₂/largely crystalline HfO₂ with an oxide layer of 50% B and 50% Ca", "family": "dipole layers between amorphous silica and largely crystalline hafnia", "design": {"dopant": "Ca", "codopant": "B", "share": 50}, "added_cations_1e14_per_cm2": {"B": 3.63, "Ca": 3.63}, "method": "Learned potentials made this structure. NEP89 quenched the two films, and PET-MAD relaxed them, and then, with every mass set to 25 u, melted the middle of the stack at 5000 K, held it at 3200 K for 4.5 ps, cooled it to 1400 K in 9 ps and then to 100 K, and relaxed it. r²SCAN at 500 eV (PAW, Γ point, dipole correction) then relaxed it for up to 12 steps, towards 0.12 eV/Å. Atoms tagged 0 stayed where the potentials put them, and those tagged 2 moved as one body. The undoped stacks' and crystalline oxides' values were calculated beforehand in the DFT code, with the same PAW files. A threshold shift is the vacuum step of a blank, which is the same stack with a layer of HfO₂, less this stack's.", "check_against_measurements": "This method missed its check: for six elements, differences between mean shifts were 0.32 V off, where 0.25 was allowed and predicting no change gives 0.44. That supports a large change's direction, and not its size. The other quantities are unchecked. No measured shift was compared for B. No measured shift was compared for Ca.", "limits": "There is no silicon channel, gate metal or fixed charge, and the layer was put at the interface by hand. The potentials have no explicit long-range electrostatics. PET-MAD's energies favour large dipoles more than r²SCAN's do, so it probably exaggerates differences between layers. The slab's free faces can set its gap. The melt's height is fixed by an assumed volume for each oxide, which the added thickness mostly repeats.", "note": "This is one small glass. Its step scatters from glass to glass by 0.6 to 1.2 V, depending on the layer, so only the mean of many is a prediction. A state's shares are as the DFT code divides it among the atoms, and another division would give other shares.", "zero_of_the_shifts": "The blank only adds HfO₂ to HfO₂, which should shift nothing, yet its vacuum step lies 0.26 ± 0.05 V from that of the stack with no layer, for an unknown cause. So the zero of these shifts is unsure by about that much, and those from the blank were mostly more negative than the measured ones.", "threshold_shift_of_all_cells_V": {"mean": -0.657, "standard_error": 0.076, "cells": 128, "mean_from_the_stack_with_no_layer": -0.392}, "r2SCAN": {"vacuum_step_hafnia_less_silica_eV": -1.954, "slab_gap_eV": 2.428, "highest_filled_state_shares": {"Si": 0.07, "O": 0.93, "Hf": 0.0, "B": 0.0, "Ca": 0.0}, "lowest_empty_state_shares": {"Si": 0.0, "O": 0.39, "Hf": 0.61, "B": 0.0, "Ca": 0.0}, "threshold_shift_V": 0.536, "largest_force_left_eV_per_angstrom": 0.073, "dopants": {"B": {"effective_coordination_number": 2.94, "oxygen_bond_angstrom": 1.377, "share_of_its_oxygens_on_Si": 0.09, "share_of_its_oxygens_on_Hf": 0.82}, "Ca": {"effective_coordination_number": 4.49, "oxygen_bond_angstrom": 2.355, "share_of_its_oxygens_on_Si": 0.39, "share_of_its_oxygens_on_Hf": 0.61}}, "Si_O_Si_bridges": 44, "oxygens_on_one_Si": 8, "O_O_bonds": 0}, "structure_from_the_learned_potentials": {"cell_angstrom": [10.5, 10.5, 29.0], "elements": "Si O O Si Si Si Si O O Si Si O Si O O O O O O Si O O Si O O O O Si O Si O Si O O O O O O Si O O O Si O Si O Si Si O Si O Si Si O O Si O O O O O O O Si O Si O O O O O O O O O Hf Hf Hf O O O Hf O Hf O Hf O Hf Hf Hf O O O Hf O O Hf Hf O O Hf Hf O O O Hf O O Hf O O Hf O O O O O Hf Hf O O Hf O O Hf O O Hf Hf O O O O O O O O O O O Hf O O O O O B O O O B Ca O O Ca B Ca Ca O B O O", "tags": "000110000011010101110110011001011111011101001111100011011110010010101010121212222212222122112112112121211122111211212122112212222111211211211122111111111111111111", "positions_angstrom": [[0.76, 0.581, 6.083], [4.452, 4.374, 8.249], [8.65, 3.185, 6.972], [5.498, 6.104, 13.416], [8.943, 3.898, 10.579], [4.683, 7.5, 6.782], [5.706, 1.906, 6.175], [0.191, 9.733, 6.79], [2.17, 0.05, 5.43], [8.631, 1.666, 6.383], [6.59, 5.913, 10.653], [3.528, 8.116, 10.525], [9.533, 9.768, 7.932], [9.91, 3.484, 17.95], [4.379, 6.017, 6.169], [7.508, 4.597, 10.793], [1.183, 1.844, 7.008], [1.129, 1.788, 10.545], [6.5, 6.613, 12.158], [8.526, 1.101, 11.823], [5.341, 3.475, 5.911], [5.66, 0.088, 9.916], [10.181, 5.106, 13.208], [3.704, 10.429, 7.685], [3.813, 7.754, 8.138], [4.472, 9.895, 12.178], [8.652, 2.28, 10.698], [9.352, 4.511, 7.576], [2.787, 3.875, 6.272], [2.543, 6.72, 13.462], [4.206, 8.718, 5.792], [9.168, 2.477, 14.516], [10.231, 10.214, 9.375], [1.284, 5.672, 13.276], [2.392, 8.94, 19.233], [5.586, 1.729, 12.387], [7.197, 1.58, 5.632], [7.306, 10.476, 11.808], [3.82, 4.808, 9.706], [9.181, 6.185, 13.782], [8.646, 0.603, 7.625], [5.091, 5.466, 10.438], [1.56, 3.396, 7.219], [2.054, 3.38, 8.765], [2.648, 7.494, 9.243], [3.897, 5.964, 13.032], [3.102, 9.109, 11.667], [2.495, 2.473, 10.004], [1.224, 8.068, 9.024], [7.62, 7.162, 7.931], [9.89, 1.242, 5.39], [4.726, 0.668, 8.715], [5.684, 0.34, 11.545], [3.321, 3.643, 10.785], [8.622, 8.436, 7.928], [0.546, 0.25, 10.652], [7.181, 6.874, 9.494], [3.6, 1.367, 9.678], [5.962, 4.65, 13.962], [9.582, 4.357, 9.172], [0.354, 4.46, 6.94], [1.846, 10.012, 11.256], [4.675, 0.869, 5.456], [4.265, 4.461, 6.624], [9.913, 0.266, 11.855], [3.661, 10.243, 6.06], [2.651, 5.884, 9.564], [8.454, 5.859, 7.347], [2.498, 8.232, 12.928], [5.608, 1.663, 7.792], [9.932, 4.49, 11.735], [6.298, 7.531, 7.044], [0.078, 8.508, 19.829], [6.606, 1.597, 23.608], [6.508, 8.644, 16.679], [5.168, 1.596, 22.082], [3.62, 1.469, 16.206], [10.423, 5.091, 22.078], [6.28, 10.345, 21.795], [9.05, 5.09, 23.546], [3.754, 6.851, 21.603], [10.418, 1.595, 22.079], [0.016, 0.17, 17.802], [5.165, 8.597, 22.088], [3.752, 10.349, 21.6], [7.753, 10.344, 23.18], [9.012, 3.336, 21.595], [3.819, 7.021, 19.403], [7.756, 6.844, 23.18], [7.756, 3.341, 23.178], [1.828, 2.349, 16.563], [5.737, 7.306, 14.461], [3.794, 8.601, 23.56], [0.467, 5.267, 18.263], [9.296, 6.253, 17.802], [9.006, 6.846, 21.596], [3.812, 10.371, 19.48], [8.907, 10.351, 19.367], [1.354, 8.596, 23.607], [10.038, 5.135, 20.028], [2.503, 6.846, 23.185], [8.489, 3.365, 19.536], [6.289, 3.344, 21.787], [10.047, 1.244, 15.076], [10.166, 1.638, 19.957], [3.723, 3.265, 19.427], [1.039, 3.343, 21.787], [6.611, 5.092, 23.608], [0.87, 2.058, 18.35], [2.627, 6.968, 15.09], [6.761, 6.653, 18.033], [2.505, 3.344, 23.181], [1.913, 3.887, 18.854], [2.502, 1.425, 19.347], [1.032, 6.846, 21.794], [4.891, 8.614, 19.983], [1.03, 10.347, 21.794], [8.331, 6.687, 19.517], [2.501, 10.347, 23.184], [9.046, 8.596, 23.551], [4.447, 2.778, 17.632], [6.257, 1.567, 17.936], [3.796, 1.596, 23.556], [3.761, 3.342, 21.599], [5.91, 2.637, 14.158], [6.281, 6.847, 21.797], [1.359, 5.093, 23.607], [10.417, 8.596, 22.08], [5.172, 5.093, 22.084], [5.778, 1.387, 15.762], [7.153, 3.3, 17.923], [7.96, 8.673, 19.566], [9.002, 10.346, 21.593], [4.452, 5.157, 19.771], [1.716, 6.814, 19.043], [6.606, 8.595, 23.61], [5.041, 1.58, 19.87], [4.506, 0.094, 17.615], [1.353, 1.599, 23.609], [7.649, 1.429, 19.552], [0.364, 10.106, 15.955], [7.894, 3.143, 15.239], [3.8, 5.095, 23.552], [9.046, 1.59, 23.553], [4.605, 7.47, 17.54], [2.393, 10.35, 15.674], [1.29, 8.138, 19.368], [0.749, 8.09, 16.069], [1.17, 5.696, 16.351], [8.313, 1.922, 13.214], [7.683, 9.448, 16.624], [7.757, 4.992, 16.576], [3.901, 2.721, 14.635], [7.45, 4.98, 19.983], [7.879, 7.952, 13.826], [6.009, 7.591, 17.473], [4.229, 8.707, 15.657], [2.005, 3.947, 14.979], [8.677, 9.224, 15.722], [1.43, 6.952, 15.88], [7.707, 0.014, 17.51], [10.276, 3.71, 14.159]]}, "structure_after_r2SCAN": {"cell_angstrom": [10.5, 10.5, 29.0], "elements": "Si O O Si Si Si Si O O Si Si O Si O O O O O O Si O O Si O O O O Si O Si O Si O O O O O O Si O O O Si O Si O Si Si O Si O Si Si O O Si O O O O O O O Si O Si O O O O O O O O O Hf Hf Hf O O O Hf O Hf O Hf O Hf Hf Hf O O O Hf O O Hf Hf O O Hf Hf O O O Hf O O Hf O O Hf O O O O O Hf Hf O O Hf O O Hf O O Hf Hf O O O O O O O O O O O Hf O O O O O B O O O B Ca O O Ca B Ca Ca O B O O", "tags": "000110000011010101110110011001011111011101001111100011011110010010101010121212222212222122112112112121211122111211212122112212222111211211211122111111111111111111", "positions_angstrom": [[0.76, 0.581, 6.083], [4.452, 4.374, 8.249], [8.65, 3.185, 6.972], [5.607, 6.104, 13.386], [8.946, 3.876, 10.561], [4.683, 7.5, 6.782], [5.706, 1.906, 6.175], [0.191, 9.733, 6.79], [2.17, 0.05, 5.43], [8.631, 1.666, 6.383], [6.61, 5.877, 10.62], [3.602, 8.128, 10.519], [9.533, 9.768, 7.932], [10.056, 3.496, 17.789], [4.379, 6.017, 6.169], [7.489, 4.534, 10.76], [1.183, 1.844, 7.008], [1.156, 1.768, 10.546], [6.583, 6.588, 12.112], [8.575, 1.071, 11.785], [5.341, 3.475, 5.911], [5.686, 0.067, 9.882], [10.259, 5.113, 13.148], [3.704, 10.429, 7.685], [3.813, 7.754, 8.138], [4.537, 9.919, 12.172], [8.69, 2.252, 10.669], [9.352, 4.511, 7.576], [2.787, 3.875, 6.272], [2.655, 6.694, 13.383], [4.206, 8.718, 5.792], [9.287, 2.483, 14.44], [10.224, 10.232, 9.374], [1.366, 5.685, 13.163], [2.551, 8.96, 19.121], [5.696, 1.756, 12.282], [7.197, 1.58, 5.632], [7.36, 10.44, 11.776], [3.821, 4.82, 9.701], [9.265, 6.179, 13.761], [8.646, 0.603, 7.625], [5.101, 5.472, 10.425], [1.56, 3.396, 7.219], [2.054, 3.38, 8.765], [2.663, 7.518, 9.265], [4.012, 5.924, 12.99], [3.171, 9.124, 11.653], [2.506, 2.476, 10.001], [1.257, 8.124, 9.126], [7.62, 7.162, 7.931], [9.89, 1.242, 5.39], [4.726, 0.668, 8.715], [5.744, 0.338, 11.5], [3.324, 3.652, 10.78], [8.622, 8.436, 7.928], [0.59, 0.22, 10.641], [7.2, 6.854, 9.483], [3.623, 1.374, 9.687], [6.11, 4.688, 13.985], [9.582, 4.357, 9.172], [0.354, 4.46, 6.94], [1.89, 10.015, 11.296], [4.675, 0.869, 5.456], [4.265, 4.461, 6.624], [9.96, 0.238, 11.853], [3.661, 10.243, 6.06], [2.657, 5.902, 9.577], [8.454, 5.859, 7.347], [2.624, 8.228, 12.922], [5.608, 1.663, 7.792], [9.932, 4.489, 11.698], [6.298, 7.531, 7.044], [0.228, 8.524, 19.652], [6.768, 1.648, 23.433], [6.63, 8.724, 16.534], [5.33, 1.647, 21.908], [3.769, 1.489, 16.055], [10.585, 5.143, 21.903], [6.442, 10.396, 21.621], [9.212, 5.141, 23.372], [3.916, 6.903, 21.428], [10.58, 1.647, 21.905], [0.196, 0.182, 17.638], [5.327, 8.648, 21.913], [3.914, 10.4, 21.425], [7.915, 10.396, 23.006], [9.174, 3.387, 21.42], [3.957, 7.076, 19.232], [7.918, 6.895, 23.006], [7.918, 3.392, 23.004], [1.982, 2.37, 16.393], [5.849, 7.339, 14.384], [3.956, 8.652, 23.385], [0.591, 5.284, 18.078], [9.416, 6.27, 17.627], [9.168, 6.897, 21.421], [3.962, 10.416, 19.318], [9.067, 10.401, 19.188], [1.516, 8.648, 23.433], [10.196, 5.199, 19.854], [2.665, 6.897, 23.01], [8.631, 3.411, 19.36], [6.451, 3.395, 21.612], [10.178, 1.256, 14.976], [10.319, 1.68, 19.784], [3.864, 3.315, 19.25], [1.201, 3.395, 21.612], [6.773, 5.143, 23.433], [1.025, 2.086, 18.173], [2.758, 6.913, 15.014], [6.897, 6.737, 17.887], [2.667, 3.395, 23.007], [2.06, 3.92, 18.664], [2.648, 1.463, 19.189], [1.194, 6.897, 21.62], [5.049, 8.659, 19.813], [1.192, 10.398, 21.619], [8.485, 6.738, 19.344], [2.663, 10.398, 23.009], [9.208, 8.647, 23.376], [4.591, 2.813, 17.467], [6.418, 1.611, 17.778], [3.958, 1.648, 23.382], [3.923, 3.394, 21.424], [6.081, 2.651, 14.052], [6.443, 6.898, 21.622], [1.521, 5.144, 23.433], [10.579, 8.648, 21.905], [5.334, 5.144, 21.909], [5.942, 1.382, 15.614], [7.281, 3.358, 17.771], [8.119, 8.735, 19.407], [9.164, 10.398, 21.419], [4.582, 5.206, 19.59], [1.854, 6.851, 18.809], [6.768, 8.646, 23.436], [5.189, 1.622, 19.705], [4.652, 0.132, 17.461], [1.516, 1.65, 23.434], [7.798, 1.471, 19.387], [0.506, 10.099, 15.799], [8.029, 3.16, 15.168], [3.962, 5.146, 23.378], [9.208, 1.642, 23.378], [4.74, 7.526, 17.38], [2.526, 10.362, 15.543], [1.442, 8.158, 19.189], [0.878, 8.081, 15.921], [1.213, 5.663, 16.147], [8.371, 1.907, 13.175], [7.816, 9.501, 16.452], [7.819, 5.079, 16.373], [4.066, 2.727, 14.492], [7.609, 5.035, 19.825], [7.994, 7.982, 13.667], [6.14, 7.671, 17.318], [4.315, 8.722, 15.494], [2.154, 3.927, 14.788], [8.784, 9.25, 15.533], [1.528, 6.924, 15.738], [7.883, 0.067, 17.335], [10.391, 3.704, 14.066]]}, "run_times": ["melt and quench of 2 cells with the learned potential PET-MAD, 64 runs (162 atoms): 2,116 to 6,489 s each on 4 vCPUs (AMD EPYC, Intel Xeon).", "r²SCAN relaxation, 128 runs (162 atoms): 113 to 1,052 s each on 16 vCPUs (AMD EPYC, Intel Xeon).", "HSE06 single point, 4 runs (162 atoms): 430 to 796 s each on 16 vCPUs (AMD EPYC, Intel Xeon)."]}